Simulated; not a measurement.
{"material": "amorphous Ge₄₄Se₅₆", "family": "infrared chalcogenide glasses", "design": {"base": "Se", "second": "Ge", "second_percent": 44, "third": null, "third_percent": 0, "fourth": null, "fourth_percent": 0}, "nominal_atomic_percent": {"Ge": 44.0, "Se": 56.0}, "method": "One cell of this glass, which learned potentials quenched from the melt and DFT then relaxed. One cell's values scatter about the glass's. The melts were cooled under a load, which was chosen to bring six trial glasses near their measured densities. So fast a quench leaves more disorder than a real glass has, and the composition may really crystallise or unmix. VASP then calculated the cells in r²SCAN+rVV10 at one k-point, without spin. A cell counts as relaxed if no force is over 0.15 eV/Å. A learned potential proposes how the ions follow a strain or a field, and directions in which it slides are pinned. That can leave one cell's modulus a fifth too high. The moduli are Voigt's averages, an upper bound. Neighbours are counted within 0.4 Å of the sum of their covalent radii but not across four-membered rings, and their means are over the atoms. The mean bond length averages each kind of bond's median. The formation energy is from the elements' crystals and molecules, whose runs had their own cutoff and k-meshes, with no correction. The electrons' responses are plain r²SCAN's. The spectrum is of independent electrons on a finer mesh, with the empty bands raised by HSE06's shift. Tauc's line is fitted where α is 100,000 to 400,000 per cm. The index is at 1550 nm, from that spectrum alone. The index leaves out the defects' absorption, below the Tauc gap or under 0.25 eV in r²SCAN. A nearly gapless cell's index can be a fifth from the others'.", "check_against_measurements": {"summary": "Against measurements on chalcogenide films and glasses, this method's mean error, and its root-mean-square error in a change, were: density 3% low and 4% (32 cases, and 1 with no value); Young's modulus 14% low and 20% (32 cases); index 7% high and 11% (18 cases); dielectric constant κ 4% high and 24% (8 cases, and 2 with no value); Tauc gap 22% low and 29% (27 cases). Over amorphous materials of all sorts, they were 1% high and 2% for 50 bond lengths, and 1% high and 13% for 53 coordination numbers. Between like materials the Tauc gap did no better than predicting no change. There were too few cases to judge dielectric constant κ. No formation energy or thermal conductivity was compared.", "properties": {"density": {"bar": "met", "least_change_taken_as_resolved": "10%"}, "Young's modulus": {"bar": "missed, with an error in a change of 20%, against a bar of 13% and 44% for predicting no change", "least_change_taken_as_resolved": "22%"}, "refractive index": {"bar": "missed, with an error in a change of 11%, against a bar of 3.5% and 22% for predicting no change", "least_change_taken_as_resolved": "13%"}, "mean bond length": {"bar": "missed, with an error in a change of 2.7% among films, against a bar of 2% and 22% for predicting no change", "least_change_taken_as_resolved": "4%"}, "mean coordination number": {"bar": "missed, with an error in a change of 13% (15% among films), against a bar of 10% and 69% for predicting no change", "least_change_taken_as_resolved": "17%"}}, "failed": {"Tauc gap, between like materials": "an error in a change of 29%, against a bar of 9% and 24% for predicting no change"}}, "atoms_in_the_cell": {"Ge": 44, "Se": 56}, "density_g_per_cm3": 4.662, "youngs_modulus_gpa": 19.941, "mean_coordination": 2.86, "mean_bond_length_angstrom": 2.481, "formation_energy_ev_per_atom": -0.155, "static_dielectric_constant": 17.683, "refractive_index": 3.098, "tauc_gap_ev": 1.082, "bulk_modulus_gpa": 20.009, "shear_modulus_gpa": 7.475, "electronic_dielectric_constant": 9.012, "hse06_gap_between_levels_at_gamma_ev": 1.289, "failures": [], "structure_from_the_learned_potential": {"cubic_cell_side_angstrom": 13.879, "positions_angstrom": {"Ge": [[13.725, 7.923, 10.842], [2.341, 1.151, 8.752], [3.181, 7.257, 8.647], [7.994, 4.431, 3.779], [8.666, 2.303, 0.581], [12.556, 9.635, 0.105], [10.052, 0.718, 4.003], [13.456, 1.483, 12.055], [8.49, 6.482, 2.12], [1.711, 4.167, 2.71], [11.925, 4.974, 4.928], [12.07, 3.979, 13.35], [5.304, 12.691, 0.876], [4.911, 5.093, 2.454], [0.736, 9.609, 3.161], [2.456, 7.904, 5.085], [12.992, 13.165, 9.255], [2.288, 5.459, 10.342], [6.862, 12.902, 12.85], [8.604, 5.774, 10.269], [4.38, 4.321, 11.839], [10.832, 6.967, 8.172], [3.283, 10.34, 5.068], [5.415, 9.187, 2.249], [10.75, 10.626, 1.73], [9.705, 10.874, 6.672], [12.214, 4.863, 2.358], [7.504, 6.726, 12.288], [1.835, 10.808, 8.416], [9.368, 13.658, 1.014], [5.158, 0.387, 10.57], [0.045, 1.902, 4.983], [11.045, 8.393, 4.425], [3.406, 1.381, 3.588], [5.063, 3.131, 8.22], [11.011, 1.409, 7.329], [5.099, 2.312, 13.635], [8.312, 3.218, 7.217], [8.608, 9.181, 9.447], [1.454, 7.493, 0.208], [5.604, 9.227, 7.421], [13.862, 12.034, 11.254], [6.094, 12.828, 3.204], [11.762, 4.932, 11.016]], "Se": [[10.864, 7.222, 2.326], [10.715, 13.309, 8.863], [2.173, 11.294, 10.695], [4.251, 6.916, 6.502], [11.582, 12.968, 1.537], [12.906, 7.269, 13.336], [9.544, 4.952, 5.764], [13.685, 5.539, 9.55], [6.124, 4.189, 10.072], [0.588, 3.394, 12.919], [3.152, 1.428, 11.103], [4.451, 10.491, 0.5], [6.459, 2.263, 1.745], [0.976, 10.099, 0.66], [7.967, 9.078, 11.772], [12.548, 7.192, 5.805], [12.203, 10.417, 3.824], [8.935, 8.874, 5.278], [0.105, 12.076, 7.393], [12.175, 10.487, 11.756], [3.879, 11.361, 7.209], [1.19, 8.585, 7.958], [8.088, 7.087, 8.291], [8.988, 5.603, 13.787], [13.725, 1.593, 9.585], [2.196, 7.741, 11.666], [5.387, 0.438, 4.824], [2.743, 3.555, 8.104], [7.672, 10.995, 8.29], [5.672, 10.583, 4.24], [3.788, 7.537, 2.812], [6.12, 3.842, 6.246], [5.561, 11.985, 11.082], [2.039, 0.874, 5.601], [9.813, 3.111, 2.675], [5.283, 6.414, 12.954], [8.791, 0.95, 6.178], [9.055, 12.157, 13.014], [9.915, 3.846, 9.804], [11.183, 1.776, 12.554], [10.863, 9.504, 8.573], [12.262, 0.236, 5.396], [5.582, 0.767, 8.287], [6.928, 1.294, 11.993], [1.826, 11.703, 3.859], [10.68, 7.079, 10.87], [3.155, 4.346, 0.837], [3.474, 4.004, 4.31], [3.662, 0.342, 0.264], [0.469, 13.428, 13.069], [13.511, 3.823, 6.313], [7.558, 8.637, 1.419], [0.108, 2.361, 2.62], [0.472, 6.122, 2.922], [4.809, 8.674, 9.659], [8.425, 12.458, 3.068]]}}, "structure_relaxed_by_dft": {"cubic_cell_side_angstrom": 13.948, "positions_angstrom": {"Ge": [[13.866, 8.022, 10.954], [2.431, 1.103, 8.747], [3.234, 7.243, 8.735], [8.054, 4.307, 3.809], [8.776, 2.375, 0.526], [12.548, 9.615, 0.139], [10.212, 0.689, 3.954], [13.602, 1.449, 12.004], [8.462, 6.458, 2.188], [1.685, 4.339, 2.749], [11.965, 5.078, 4.991], [12.173, 3.944, 13.384], [5.303, 12.713, 0.85], [4.899, 5.19, 2.556], [0.65, 9.609, 3.343], [2.535, 7.83, 5.186], [13.071, 13.179, 9.234], [2.227, 5.438, 10.419], [6.857, 12.907, 12.897], [8.661, 5.878, 10.381], [4.386, 4.295, 11.899], [10.872, 7.035, 8.278], [3.289, 10.332, 5.063], [5.446, 9.229, 2.257], [10.71, 10.66, 1.722], [9.771, 10.968, 6.778], [12.23, 4.962, 2.403], [7.547, 6.766, 12.413], [1.811, 10.768, 8.367], [9.512, 13.766, 0.893], [5.217, 0.406, 10.595], [0.064, 2.035, 5.053], [11.031, 8.488, 4.501], [3.419, 1.555, 3.577], [5.085, 3.18, 8.25], [11.025, 1.432, 7.351], [5.155, 2.294, 13.73], [8.367, 3.129, 7.222], [8.637, 9.276, 9.511], [1.43, 7.431, 0.298], [5.63, 9.25, 7.505], [13.887, 12.022, 11.249], [6.129, 12.895, 3.15], [11.831, 4.998, 11.086]], "Se": [[10.83, 7.266, 2.435], [10.784, 13.364, 8.869], [2.083, 11.134, 10.679], [4.458, 7.031, 6.599], [11.691, 12.923, 1.391], [12.966, 7.259, 13.376], [9.556, 4.946, 5.764], [13.67, 5.696, 9.573], [6.091, 4.313, 10.101], [0.636, 3.381, 12.871], [3.223, 1.499, 11.103], [4.486, 10.497, 0.476], [6.609, 2.218, 1.73], [0.891, 10.021, 0.827], [7.969, 9.126, 11.831], [12.568, 7.308, 5.878], [12.175, 10.507, 3.826], [8.942, 8.924, 5.413], [0.134, 12.121, 7.357], [12.12, 10.616, 11.901], [3.875, 11.362, 7.232], [1.267, 8.534, 7.812], [8.121, 7.165, 8.37], [9.104, 5.695, 13.894], [13.864, 1.537, 9.525], [2.239, 7.648, 11.754], [5.246, 0.305, 4.802], [2.758, 3.534, 8.08], [7.802, 11.162, 8.401], [5.679, 10.63, 4.235], [3.825, 7.595, 2.809], [6.161, 3.842, 6.264], [5.533, 12.046, 11.106], [2.056, 0.924, 5.54], [9.911, 3.079, 2.677], [5.386, 6.31, 13.149], [8.855, 0.896, 6.069], [9.052, 12.158, 13.076], [9.933, 3.925, 9.913], [11.328, 1.731, 12.474], [10.913, 9.587, 8.68], [12.417, 0.315, 5.499], [5.703, 0.834, 8.328], [6.962, 1.25, 12.067], [1.823, 11.721, 3.872], [10.724, 7.162, 10.99], [3.169, 4.385, 0.904], [3.369, 4.246, 4.428], [3.669, 0.355, 0.355], [0.614, 13.475, 12.972], [13.565, 3.935, 6.405], [7.568, 8.631, 1.439], [0.076, 2.517, 2.679], [0.414, 6.312, 2.847], [4.822, 8.7, 9.763], [8.498, 12.687, 3.033]]}}, "run_times": ["melt and quench on a learned NEP in LAMMPS, and an anneal on PET-MAD-S 1.6, 6 runs (100 atoms): 723 to 1,231 s each on 4 vCPUs (AMD EPYC, Intel Xeon).", "r²SCAN+rVV10 relaxation in VASP, 6 runs (100 atoms): 414 to 1,139 s each on 16 vCPUs (AMD EPYC, Intel Xeon).", "r²SCAN response to a field in VASP, 4 runs (100 atoms): 1,394 to 2,604 s each on 16 vCPUs (AMD EPYC, Intel Xeon).", "r²SCAN+rVV10 force constants in VASP, 4 runs (100 atoms): 352 to 466 s each on 16 vCPUs (Intel Xeon).", "r²SCAN+rVV10 elastic constants in VASP, 6 runs (100 atoms): 584 to 890 s each on 16 vCPUs (AMD EPYC, Intel Xeon).", "HSE06 levels in VASP, 4 runs (100 atoms): 144 to 190 s each on 16 vCPUs (AMD EPYC, Intel Xeon).", "r²SCAN optical spectrum in VASP, 4 runs (100 atoms): 378 to 600 s each on 16 vCPUs (AMD EPYC, Intel Xeon)."]}